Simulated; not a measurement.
{"formula": "C7H16B9N", "space_group": "Cc", "property": "electric field gradients and quadrupole couplings", "method": {"name": "r²SCAN+rVV10", "program": "dft", "known_error": "In our tests on 74 crystals, 83 quadrupole couplings of various elements lay typically 10% from the measured ones, and within 25% four times in five, though small ones can be far off."}, "notes": ["The gradients are for atoms at rest. Vzz is the tensor's principal value of largest size. A coupling is the size of eQVzz/h, for the isotope's tabulated quadrupole moment Q (Stone, IAEA, INDC(NDS)-0833, 2021). A site's number counts its element's sites in the structure's order.", "Our tests had no ²H, and no ¹⁴N in a molecule. Where water or a CH₃, NH₃ or NH₄ group turns, a measured coupling is an average, and can be far smaller.", "The remaining notes are on the crystal's structure and ground state.", "In a crystal of molecules, the gap in r²SCAN+rVV10 was typically 35 to 45% narrower than by G₀W₀ in our tests."], "caution": "Some of these results are doubtful; see the notes after them.", "structure": {"cell": {"a": 7.352, "b": 18.567, "c": 8.427, "beta": 99.06}, "sites": [["C", "4a", 0, 0.0215, 0], ["C", "4a", 0.0014, 0.2499, 0.9574], ["C", "4a", 0.009, 0.171, 0.9676], ["C", "4a", 0.1072, 0.2857, 0.8323], ["C", "4a", 0.1395, 0.0544, 0.9316], ["C", "4a", 0.1441, 0.1284, 0.9157], ["C", "4a", 0.3674, 0.4356, 0.5488], ["H", "4a", 0.0068, 0.274, 0.2516], ["H", "4a", -0.0053, 0.0362, 0.5153], ["H", "4a", 0.0312, 0.4835, 0.8878], ["H", "4a", 0.0307, 0.3726, 0.614], ["H", "4a", 0.1765, 0.2484, 0.7633], ["H", "4a", 0.1835, 0.0916, 0.2882], ["H", "4a", 0.1802, 0.2312, 0.5092], ["H", "4a", 0.2341, 0.4099, 0.1941], ["H", "4a", 0.2468, 0.0219, 0.8929], ["H", "4a", 0.255, 0.1535, 0.8659], ["H", "4a", 0.253, 0.4553, 0.6028], ["H", "4a", 0.2726, 0.3339, 0.5659], ["H", "4a", 0.2824, 0.1912, 0.3091], ["H", "4a", 0.3363, 0.2545, 0.0818], ["H", "4a", 0.3175, 0.0824, 0.6351], ["H", "4a", 0.3657, 0.3773, 0.8671], ["B", "4a", 0.019, 0.3581, 0.7505], ["B", "4a", 0.0138, 0.3026, 0.1264], ["B", "4a", 0.0289, 0.4199, 0.908], ["B", "4a", 0.1441, 0.3776, 0.0871], ["B", "4a", 0.2088, 0.291, 0.0299], ["B", "4a", 0.2177, 0.3635, 0.8986], ["B", "4a", 0.3173, 0.125, 0.3418], ["B", "4a", 0.3144, 0.2036, 0.4728], ["B", "4a", 0.3967, 0.1186, 0.5514], ["N", "4a", 0.3755, 0.3637, 0.5307]], "relaxed_in": "r²SCAN+rVV10", "starting_structure": "a measured one from the Crystallography Open Database"}, "values": {"sites": {"C1": {"Vzz_1e21_V_per_m2": 3.0, "asymmetry": 0.19}, "C2": {"Vzz_1e21_V_per_m2": -1.99, "asymmetry": 0.44}, "C3": {"Vzz_1e21_V_per_m2": -3.07, "asymmetry": 0.73}, "C4": {"Vzz_1e21_V_per_m2": -2.66, "asymmetry": 0.47}, "C5": {"Vzz_1e21_V_per_m2": 4.53, "asymmetry": 0.09}, "C6": {"Vzz_1e21_V_per_m2": 2.75, "asymmetry": 0.33}, "C7": {"Vzz_1e21_V_per_m2": -3.63, "asymmetry": 0.63}, "H1": {"Vzz_1e21_V_per_m2": 1.99, "asymmetry": 0.03, "isotope": "2H", "quadrupole_coupling_size_MHz": 0.137, "highest_NQR_line_MHz": 0.104}, "H2": {"Vzz_1e21_V_per_m2": 2.86, "asymmetry": 0.06, "isotope": "2H", "quadrupole_coupling_size_MHz": 0.198, "highest_NQR_line_MHz": 0.151}, "H3": {"Vzz_1e21_V_per_m2": 1.99, "asymmetry": 0.03, "isotope": "2H", "quadrupole_coupling_size_MHz": 0.137, "highest_NQR_line_MHz": 0.104}, "H4": {"Vzz_1e21_V_per_m2": 1.99, "asymmetry": 0.06, "isotope": "2H", "quadrupole_coupling_size_MHz": 0.137, "highest_NQR_line_MHz": 0.105}, "H5": {"Vzz_1e21_V_per_m2": 2.87, "asymmetry": 0.09, "isotope": "2H", "quadrupole_coupling_size_MHz": 0.199, "highest_NQR_line_MHz": 0.154}, "H6": {"Vzz_1e21_V_per_m2": 2.03, "asymmetry": 0.04, "isotope": "2H", "quadrupole_coupling_size_MHz": 0.14, "highest_NQR_line_MHz": 0.107}, "H7": {"Vzz_1e21_V_per_m2": 1.97, "asymmetry": 0.06, "isotope": "2H", "quadrupole_coupling_size_MHz": 0.136, "highest_NQR_line_MHz": 0.104}, "H8": {"Vzz_1e21_V_per_m2": 2.03, "asymmetry": 0.01, "isotope": "2H", "quadrupole_coupling_size_MHz": 0.14, "highest_NQR_line_MHz": 0.106}, "H9": {"Vzz_1e21_V_per_m2": 2.78, "asymmetry": 0.03, "isotope": "2H", "quadrupole_coupling_size_MHz": 0.192, "highest_NQR_line_MHz": 0.146}, "H10": {"Vzz_1e21_V_per_m2": 2.87, "asymmetry": 0.08, "isotope": "2H", "quadrupole_coupling_size_MHz": 0.198, "highest_NQR_line_MHz": 0.153}, "H11": {"Vzz_1e21_V_per_m2": 2.77, "asymmetry": 0.08, "isotope": "2H", "quadrupole_coupling_size_MHz": 0.191, "highest_NQR_line_MHz": 0.147}, "H12": {"Vzz_1e21_V_per_m2": 3.27, "asymmetry": 0.13, "isotope": "2H", "quadrupole_coupling_size_MHz": 0.226, "highest_NQR_line_MHz": 0.177}, "H13": {"Vzz_1e21_V_per_m2": -1.07, "asymmetry": 0.92, "isotope": "2H", "quadrupole_coupling_size_MHz": 0.074, "highest_NQR_line_MHz": 0.072}, "H14": {"Vzz_1e21_V_per_m2": 2.02, "asymmetry": 0.02, "isotope": "2H", "quadrupole_coupling_size_MHz": 0.14, "highest_NQR_line_MHz": 0.105}, "H15": {"Vzz_1e21_V_per_m2": 2.03, "asymmetry": 0.01, "isotope": "2H", "quadrupole_coupling_size_MHz": 0.141, "highest_NQR_line_MHz": 0.106}, "H16": {"Vzz_1e21_V_per_m2": 2.01, "asymmetry": 0.05, "isotope": "2H", "quadrupole_coupling_size_MHz": 0.139, "highest_NQR_line_MHz": 0.106}, "B1": {"Vzz_1e21_V_per_m2": -0.84, "asymmetry": 1.0, "isotope": "11B", "quadrupole_coupling_size_MHz": 0.821, "highest_NQR_line_MHz": 0.474}, "B2": {"Vzz_1e21_V_per_m2": -1.42, "asymmetry": 0.73, "Vzz_axis": "at 15° to the line to its nearest atom, an H", "isotope": "11B", "quadrupole_coupling_size_MHz": 1.4, "highest_NQR_line_MHz": 0.757}, "B3": {"Vzz_1e21_V_per_m2": -1.1, "asymmetry": 0.57, "Vzz_axis": "towards a neighbouring H", "isotope": "11B", "quadrupole_coupling_size_MHz": 1.08, "highest_NQR_line_MHz": 0.569}, "B4": {"Vzz_1e21_V_per_m2": -0.94, "asymmetry": 0.11, "Vzz_axis": "towards a neighbouring H", "isotope": "11B", "quadrupole_coupling_size_MHz": 0.923, "highest_NQR_line_MHz": 0.463}, "B5": {"Vzz_1e21_V_per_m2": -1.66, "asymmetry": 0.54, "Vzz_axis": "at 15° to the line to its nearest atom, an H", "isotope": "11B", "quadrupole_coupling_size_MHz": 1.63, "highest_NQR_line_MHz": 0.851}, "B6": {"Vzz_1e21_V_per_m2": 1.18, "asymmetry": 0.93, "Vzz_axis": "at 79° to the line to its nearest atom, an H", "isotope": "11B", "quadrupole_coupling_size_MHz": 1.15, "highest_NQR_line_MHz": 0.655}, "B7": {"Vzz_1e21_V_per_m2": 1.19, "asymmetry": 0.83, "Vzz_axis": "at 81° to the line to its nearest atom, an H", "isotope": "11B", "quadrupole_coupling_size_MHz": 1.17, "highest_NQR_line_MHz": 0.648}, "B8": {"Vzz_1e21_V_per_m2": 1.27, "asymmetry": 0.74, "Vzz_axis": "at 88° to the line to its nearest atom, an H", "isotope": "11B", "quadrupole_coupling_size_MHz": 1.25, "highest_NQR_line_MHz": 0.679}, "B9": {"Vzz_1e21_V_per_m2": -0.93, "asymmetry": 0.27, "Vzz_axis": "towards a neighbouring H", "isotope": "11B", "quadrupole_coupling_size_MHz": 0.913, "highest_NQR_line_MHz": 0.462}, "N": {"Vzz_1e21_V_per_m2": -2.84, "asymmetry": 0.56, "isotope": "14N", "quadrupole_coupling_size_MHz": 1.4, "highest_NQR_line_MHz": 1.25}}}, "ground_state": {"method": "r²SCAN+rVV10", "program": "dft", "energy_above_hull_meV_per_atom": 208, "magnetic_order": "none"}, "notes_on_the_results": {"notes": ["By Löwdin's projections, B2's p orbital along the axis of Vzz holds 0.98 electrons, and the two across it 0.68 each on average; B5's p orbital along the axis of Vzz holds 0.98 electrons, and the two across it 0.65 each on average; B8's p orbital along the axis of Vzz holds 0.67 electrons, and the two across it 0.86 each on average. These counts move charge from anions to cations, so they compare only between sites with like neighbours, and to about 0.03 electron. In our tests such counts followed large changes of a gradient, but not always those of about 10%.", "Where the asymmetry is near 1, Vzz's sign and axis say little.", "The remaining notes are on the crystal's structure and ground state.", "Its volume ends 6% smaller than in the measured structure from which it began. The calculation leaves out thermal and zero-point expansion."]}, "run_times": {"this_property": ["r²SCAN+rVV10 single point with electric field gradients (66 atoms, 81 k-points): 29 s on 16 vCPUs (AMD EPYC).", "r²SCAN+rVV10 single point (66 atoms, 81 k-points): 49 s on 16 vCPUs (AMD EPYC).", "Together these used 21 vCPU-minutes."]}}